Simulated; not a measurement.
{"formula": "ThCuPO", "space_group": "P4/nmm", "property": "Seebeck coefficient against doping and temperature", "of": {"carriers": "electrons"}, "method": {"name": "Boltzmann equation at a constant relaxation time, on r²SCAN's bands with spin–orbit coupling", "program": "The DFT code and BoltzTraP2 26.3.1", "known_error": "In our tests on six undoped semimetals at 300 K, it had the wrong sign in four, and missed the measured coefficients by 9 to 177 μV/K. In later tests with the DFT code on ScAs and WSi₂, whose bands overlap by over 1 eV, it had the right signs, and missed their small coefficients by up to 7 μV/K. Our only test on a doped crystal whose bands overlap by over 0.1 eV in r²SCAN was Cu₃SbSe₄, which is really a semiconductor, and there it missed measured coefficients by up to 340 μV/K. Our checks add no k-points between the lines that a note describes, so a value can occasionally be off by several times what they show, above all where many bands cross near an edge, as in a supercell."}, "notes": ["Each mass is that of one parabolic band with as many electrons and the same conductivity or Seebeck coefficient. Those are of the electrons alone, and count the undoped crystal's own among them.", "The values without an axis are for grains of all orientations side by side.", "While one sign of carrier conducts, the coefficient depends on how the relaxation time changes with energy, and not on its length. The second set of values has scattering in proportion to the density of states, which in doped crystals missed measurements by more, nearly always falling short, and sometimes had the wrong sign. Among undoped semimetals it had the measured sign in CoSi, NbP, NbAs, TaAs and ScAs, but on r²SCAN's bands not in Fe₂VAl.", "Doping only moves the Fermi level in the static crystal's bands, which is crude at 10²¹ per cm³. Phonon drag and polarons are left out, and whether the crystal can be so doped or so heated isn't calculated.", "The remaining notes are on the crystal's structure and ground state.", "r²SCAN puts Cu's and Ag's filled d levels too high, so such a compound's gap is typically 0.6 to 1.1 eV too narrow, and can close."], "caution": "Some of these results are doubtful; see the notes after them.", "structure": {"origin_choice": 2, "cell": {"a": 3.893, "c": 8.303}, "sites": [["Th", "2c", 0.25, 0.25, 0.3335], ["Cu", "2a", 0.75, 0.25, 0], ["P", "2c", 0.25, 0.25, 0.8319], ["O", "2b", 0.75, 0.25, 0.5]], "relaxed_in": "r²SCAN", "starting_structure": "a calculated one from the Materials Project"}, "values": {"net_doping_per_cm3": [1e+18, 1e+19, 1e+20, 1e+21], "seebeck_coefficient_microvolt_per_K": {"300 K": [-2, -7, -48, -21], "600 K": [-1, -6, -39, -38], "900 K": [3, -1, -30, -54]}, "seebeck_coefficient_with_scattering_by_density_of_states_microvolt_per_K": {"300 K": [-5, -9, -38, -6], "600 K": [-19, -22, -46, -8], "900 K": [-26, -28, -43, -13]}, "seebeck_coefficient_by_axis_microvolt_per_K": {"a": {"300 K": [-8, -14, -51, -21], "600 K": [-9, -13, -45, -38], "900 K": [-3, -6, -36, -53]}, "c": {"300 K": [73, 70, 16, -21], "600 K": [84, 83, 61, -44], "900 K": [81, 81, 67, -65]}}, "conductivity_over_relaxation_time_1e18_per_ohm_m_s": {"300 K": [8.0, 8.0, 10, 46], "600 K": [11, 11, 12, 45], "900 K": [14, 14, 15, 44]}, "conductivity_over_relaxation_time_by_axis_1e18_per_ohm_m_s": {"a": {"300 K": [11, 11, 14, 67], "600 K": [15, 15, 17, 66], "900 K": [20, 20, 21, 65]}, "c": {"300 K": [1.9, 1.8, 1.4, 3.9], "600 K": [2.5, 2.5, 2.0, 4.0], "900 K": [3.0, 2.9, 2.5, 4.0]}}, "undoped_seebeck_coefficient_microvolt_per_K": {"300 K": -1, "600 K": -1, "900 K": 3}, "undoped_seebeck_coefficient_with_scattering_by_density_of_states_microvolt_per_K": {"300 K": -5, "600 K": -19, "900 K": -26}, "undoped_seebeck_coefficient_by_axis_microvolt_per_K": {"a": {"300 K": -7, "600 K": -8, "900 K": -3}, "c": {"300 K": 73, "600 K": 84, "900 K": 82}}, "undoped_conductivity_over_relaxation_time_1e18_per_ohm_m_s": {"300 K": 8.0, "600 K": 11, "900 K": 14}, "undoped_conductivity_over_relaxation_time_by_axis_1e18_per_ohm_m_s": {"a": {"300 K": 11, "600 K": 15, "900 K": 20}, "c": {"300 K": 1.9, "600 K": 2.5, "900 K": 3.0}}, "undoped_carriers_of_each_sign_per_cm3": {"300 K": 4.3e+19, "600 K": 7.8e+19, "900 K": 1.2e+20}, "fermi_level_above_the_conduction_band_bottom_eV": {"300 K": [0.12, 0.13, 0.17, 0.57], "600 K": [0.12, 0.13, 0.17, 0.56], "900 K": [0.13, 0.13, 0.17, 0.55]}, "conductivity_mass_in_electron_masses": {"300 K": [0.27, 0.28, 0.33, 0.61], "600 K": [0.36, 0.37, 0.4, 0.62], "900 K": [0.43, 0.43, 0.46, 0.64]}, "seebeck_mass_in_electron_masses": {"300 K": [0.52, 0.54, 0.62, 0.68], "600 K": [0.54, 0.54, 0.55, 0.64], "900 K": [0.54, 0.54, 0.54, 0.61]}, "highest_power_factor_over_relaxation_time_1e10_W_per_m_K2_s": {"300 K": 2.7, "600 K": 7.0, "900 K": 13}, "doping_at_that_power_factor_per_cm3": {"300 K": 1e+20, "600 K": 8e+20, "900 K": 8e+20}, "seebeck_coefficient_at_that_power_factor_microvolt_per_K": {"300 K": -48, "600 K": -42, "900 K": -60}, "overlap_of_these_bands_eV": 0.16}, "ground_state": {"method": "r²SCAN", "program": "dft", "energy_above_hull_meV_per_atom": 0, "magnetic_order": "none"}, "notes_on_the_results": {"notes": ["The undoped crystal's own electrons and holes change the coefficient by 10 μV/K or more up to 10²⁰ per cm³ at 300 K, up to 10²⁰ at 600 K and up to 10²⁰ at 900 K, and the second set's often at heavier doping and lower temperature too. Those values, of which some even have their sign reversed, hang on the overlap, and on giving electrons and holes the same relaxation time. r²SCAN can close a real gap.", "The bands have an overlap of 0.16 eV, against an overlap of 0.30 eV without spin–orbit coupling. A narrow gap or an overlap can change much with the method, and these results with it. r²SCAN puts empty f bands too low and filled ones too high, so these results would be unreliable if the narrow f bands of Th lay near a band edge, which this calculation doesn't tell.", "Within 0.3 eV of their bottom, the conduction bands have minima at Z (one valley) and at a point near k = (0.04, 0.04, 0) (4 valleys, 0.13 eV higher). Here k is in the reciprocal axes of the conventional cell. Valleys with a barrier of under 15 meV between them count as one. Where two bands cross, the interpolation can make the crossing look like a valley.", "The sums count the calculated bands' states within 1.2 eV of the band edges, with BoltzTraP2's limit on the Fermi function's argument (fd._FD_XMAX) set to 60. For the second set, our script finds the mean squared velocity at each energy in bins of 0.005 meV, on up to eight randomly shifted k-meshes.", "BoltzTraP2 interpolated the bands from 619 k-points that symmetry leaves distinct, and misses further points near the edges by about 1 meV. The crystal's lattice planes lie up to 8.3 Å apart, so each k-point near a band edge was put on a line of 12 across the zone, at right angles to those planes. As a check, the sums were repeated with lines of half as many, and with a Fourier series that is smoother from one line to the next, and on a coarser mesh of the interpolated bands, each time with other random shifts. That changes the given tables of Seebeck coefficients and conductivities by 2% or less, with a coefficient's size taken as at least 86 μV/K and at most 500.", "If the real crystal has a gap, even HSE06 may leave it too narrow or closed, since the structure was relaxed without one, which can move the bonds that set it.", "The undoped values hang on the overlap, and the coefficient above all on the assumption that electrons and holes have the same relaxation time. At 900 K the two sets disagree even in its sign, so the bands alone don't settle it.", "The highest power factor is sought among the dopings of 10¹⁷ to 10²¹ per cm³ that give the coefficient the carriers' own sign, and leave the Fermi level within 0.5 eV of the overlap. At 300, 600 and 900 K its coefficient is under 100 μV/K in size, so the carriers' own conduction of heat would leave a poor thermoelectric."]}, "run_times": {"this_property": ["r²SCAN+SOC single point with band energies, 4 runs (8 atoms, 432 k-points): from 13 s (bands at 40 k-points) to 35 s (bands at 196 k-points) on 16 vCPUs (AMD EPYC), summing to 84 s.", "r²SCAN+SOC single point with band energies, 2 runs (8 atoms, 432 k-points, bands at 136 k-points): 3.1 to 6.4 min each on 4 vCPUs (Intel Xeon).", "BoltzTraP2, band interpolation and Boltzmann transport, 4 runs (8 atoms, 5 bands): from 16 s to 44 s (both of those: 619 irreducible k-points) on 4 vCPUs (Intel Xeon), summing to 2.1 min.", "BoltzTraP2, band interpolation and search for valleys (8 atoms, 5 bands, 353 irreducible k-points): 13 s on 4 vCPUs (AMD EPYC).", "Together these used 70 vCPU-minutes."]}}